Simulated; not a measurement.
{"formula": "Zn3SeS2", "space_group": "Cc", "property": "point defect", "of": {"defect": "Se on S's site", "site": ["S", "4a", 0.3857, 0.2524, 0.6301]}, "method": {"name": "r²SCAN supercell at one k-point, searched from several starting structures in PBEsol, corrected for its size, and set against HSE06's band edges", "program": "VASP 6.6.1, with our DFT code for the band edges and the permittivity, and pydefect 0.10.1 for the correction", "known_error": "This sort of defect wasn't checked systematically, but donors' levels deeper than 0.1 eV were 0.4 eV from measured ones on average, and anion vacancies' 0.6 eV; formation energies were 0.5 eV off for Schottky and Frenkel pairs, nearly all in halides, and a like calculation of neutral oxygen vacancies was 0.8 eV off."}, "notes": ["An electron that might trap itself beside it wasn't sought. Only the nearest neighbours are listed, so longer bonds may be left out. HSE06 often makes so wide a gap too narrow, by a few tenths of an eV or, in the widest, by over 2 eV, so levels may lie further from one edge or both than is given, and one just inside the true gap may be missed. The edges' error also passes into the formation energies of charged states, and of those with a shallow or localised carrier.", "The remaining notes are on the crystal's structure and ground state.", "The gap in r²SCAN is typically 20 to 30% too narrow, by our tests."], "caution": "Some of these results are doubtful; see the notes after them.", "values": {"host_band_gap_eV": 2.98, "stable_charges": [0], "transition_levels": [], "formation_energy_with_fermi_level_at_valence_band_top_eV": {"0": -0.01}, "formation_energy_with_fermi_level_in_mid_gap_eV": -0.01, "growth_for_these_energies": {"favours_the_defect": "most", "chemical_potentials_from_elements_at_0_K_eV": {"Se": 0.0, "S": -0.26}, "in_equilibrium_with": ["the phases into which the crystal would decompose, in its place", "solid ZnS from the Materials Project", "solid ZnSe from the Materials Project"]}}, "structure": {"cell": {"a": 6.712, "b": 11.63, "c": 6.71, "beta": 109.46}, "sites": [["Zn", "4a", 0, 0.0828, 0], ["Zn", "4a", 0.0152, 0.2437, 0.5009], ["Zn", "4a", 0.0183, 0.4102, 0.0132], ["Se", "4a", 0.386, 0.0848, 0.1288], ["S", "4a", 0.3857, 0.2524, 0.6301], ["S", "4a", 0.3865, 0.417, 0.1297]], "relaxed_in": "r²SCAN", "starting_structure": "a calculated one from the Alexandria database"}, "ground_state": {"method": "r²SCAN", "program": "our DFT code", "energy_above_hull_meV_per_atom": 6, "magnetic_order": "none"}, "notes_on_the_results": {"notes": ["Charges from +2 to −2 were calculated, in a supercell of 48 atoms whose images lie 10.3 Å apart. There, at one mean-value k-point, away from Γ, VASP relaxed 17 defect structures with PBEsol, and then, with r²SCAN, the best at each charge that the defect held. A relaxation stops, often at its first step in the second functional, once it is predicted to gain under 4 meV more in the first or 8 meV in the second, and that gain is counted. One that runs out of steps may have up to 50 meV left. The size correction (after Kumagai and Oba) uses a static permittivity of 8.9. Of two sites it is on the one that is lowest at a charge of 0, by 0.00 eV in PBEsol. Its other charges were started only there, and on another site its levels may differ.", "Aligned by the mean electrostatic potential, HSE06's valence-band top lies 0.40 eV below r²SCAN's, and its conduction-band bottom 0.21 eV above r²SCAN's, whose gap is 2.37 eV with the supercell's settings. Unless it is said below, a deep level stays put while those edges move, so its depth changes by that edge's shift.", "The defect is neutral at every Fermi level, with no level in the gap.", "At a charge of 0, it has 4 Zn at 2.43 Å, where S had 4 Zn at 2.34 Å.", "These energies put the crystal 6 meV per atom above its competing phases of other formulas, which is within the functional's error, so it is taken as level with them, which narrows the chemical potentials' range or fixes them.", "With the Fermi level at the valence-band top, the formation energy is 1.33 eV at a charge of +2. By these runs that charge is never stable, and in a larger cell the defect may not keep it.", "When neutral it costs about nothing, so it mixes freely with the host."]}, "run_times": {"this_property": ["Our DFT code, r²SCAN single point (12 atoms, 36 k-points): 7 s on 4 vCPUs (Intel Xeon 6975P-C).", "Our DFT code, HSE06 single point with band energies (12 atoms, 36 k-points, bands at 1 k-point): 80 s on 16 vCPUs (AMD EPYC).", "Our DFT code, r²SCAN single point with band energies (12 atoms, 100 k-points, bands at 4 k-points): 27 s on 4 vCPUs (AMD EPYC).", "Our DFT code, r²SCAN DFPT Γ-point phonons, permittivity and Born charges with their ground state (12 atoms, 4×4×4 k-mesh, further k-points of its own for the field's response): 79 s on 16 vCPUs (AMD EPYC).", "pydefect, finite-size charge corrections, 14 runs: 2 to 3 s each on 4 vCPUs (Intel Xeon), summing to 29 s.", "Its runs, timed or not, include those on the perfect crystal, and any on an element, but not those behind its hull of competing phases."]}}